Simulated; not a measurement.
{"material": "Two layers of MoSe₂, antiparallel", "series": ["One layer on MoSe₂, antiparallel, on a common lattice: the upper layer changes", "MoSe₂ on one layer, antiparallel, on a common lattice: the lower layer changes", "Bilayers of one compound, trigonal prismatic (H), with a centre of inversion: the compound changes"], "method": "Plane-wave PAW DFT in VASP, with static nuclei and a dipole correction, for a free-standing stack. It's relaxed in r²SCAN+rVV10 at 380 eV and 12×12 k-points, and again in each of rev-vdW-DF2, optB86b-vdW and LDA, on that method's own lattice. The lattice is the lone layer's. HSE06-D3(BJ) gives single points on the r²SCAN+rVV10 structures, at 350 eV and 9×9 k-points. The RPA is a single point on PBEsol's orbitals at the r²SCAN+rVV10 structures, at 350 eV and 6×6 k-points in a cell 21 Å high, extrapolated from a response of up to 150 eV, without its long-wave term. Levels are generalised Kohn–Sham ones, on the mesh and the lines of symmetry, or for HSE06 on its mesh and at the main method's edges and valleys. Spin–orbit coupling is left out unless it's named, and starts with spin were tried in r²SCAN+rVV10. Each layer's type of structure is assumed, and it may never have been made in that form. The whole upper layer is shifted along the cell's long diagonal, and at each shift only its mean place in the plane is held. Each stacking keeps its symmetry, which in the hollows is threefold. Barriers and stresses are read from a Fourier series through those energies and slopes. Real bilayers switch by moving their walls, so the barrier gives no coercive field. The FFT grids are set by hand, so that compared runs share them, and VASP warns wherever one is under its accurate size.", "definitions": "In the eclipsed stacking the facing anions lie over each other, and the hollow ones are a third and two thirds of the cell's long diagonal from it. A stacking's letters are its planes' sites from the bottom, with capitals for the anions and a space between layers. Two layers are parallel if the sites run the same way from the first plane of each to its second. The binding energy is against the layers alone on the same lattice, per area of one interface, and a spacing is between the facing planes of atoms.", "known_errors": ["Against measurements, r²SCAN+rVV10's mean absolute error, as a share of their mean, is 16% for the steps of BN's and four dichalcogenides' parallel stacks of 2 to 6 layers (chiefly Wang et al., arXiv:2108.07659, and Cao et al., arXiv:2407.20303; 14 values, mostly too low; 18% in changes between like cases, with 13 of 16 the right way; mark met); 2.8% for a BN bilayer's steps up to 1.7 GPa (arXiv:2609.30491; 5 values, mostly too high; 13% in changes between like cases, with 10 of 10 the right way; mark met); 6% for the splittings at K between the layers of WSe₂ (2 values; 36% in changes between like cases, with 1 of 1 the right way; mark met); 7% for bilayers' shear modes (10 values, mostly too low; 29% in changes between like cases, with 4 of 4 the right way; mark met); 6% for their breathing modes (7 values, mostly too low; 48% in changes between like cases, with 5 of 5 the right way; mark met); 51% for a shear wall's width in WS₂ (Weston et al., arXiv:1911.12664, who don't define it; 1 value, too high; mark missed); 0.3% for hexagonal layers' lattice constants, against their bulk crystals' (11 values, mostly too high; 2.2% in changes between like cases, with 53 of 53 the right way; mark met); 1.6% for the distances between layers' middles, against their bulk crystals' (13 values, mostly too high; 3.4% in changes between like cases, with 67 of 67 the right way; mark met). The marks are our own, and were set beforehand.", "Barriers and binding energies weren't checked against measurements. In an early sample of these bilayers, the bridge's energy differs from the RPA's by 6% (40 cases, and 30% at worst) in r²SCAN+rVV10, and by 77% (40 cases, mostly above, and 124% at worst) in HSE06-D3(BJ). Neither the RPA nor HSE06-D3(BJ) has its own spacings, on which that energy depends steeply.", "The LDA has no long-range dispersion. Its binding energies in an early sample of bilayers differ from r²SCAN+rVV10's by 34% (144 cases, mostly below, and 50% at worst).", "In an early sample, Quantum ESPRESSO differs from VASP by 7% (47 cases, mostly below, and at worst −9.9 against +1.9 mV) in the step, and 11% (56 cases, mostly below, and 18% at worst) in the bridge's energy. Each such percentage is the sum of the differences' sizes over the sum of the values'. A later case can differ by more than the sample's worst.", "A Janus layer's own step differs between the codes through Quantum ESPRESSO's potentials, which were made for PBE. In one MoSSe layer its step is 11% under VASP's with PseudoDojo's and 5% over with SG15's, while harder potentials move VASP's by under 2%.", "Band edges and gaps weren't checked against measurements. These methods' gaps, HSE06's included, are usually under a free layer's quasiparticle gap."], "layers_from_the_bottom": [{"layer": "MoSe₂", "structure": "trigonal prismatic (H)", "r²SCAN+rVV10": {"own_lattice_constant_A": 3.302, "strain_percent": 0.0, "size_of_its_own_step_V": 0.0}}], "symmetry": "The pair has a centre of inversion at every shift, so no stacking has a dipole, and it isn't a sliding ferroelectric.", "lattice_constant_A": {"r²SCAN+rVV10": 3.302, "rev-vdW-DF2": 3.294, "optB86b-vdW": 3.291, "LDA": 3.244}, "binding_energy_in_the_lower_hollow_meV_per_A2": {"r²SCAN+rVV10": 21.65, "LDA": 13.76}, "stackings": {"first hollow": {"sites": "AbA BaB", "spacing_A": {"r²SCAN+rVV10": 3.257, "rev-vdW-DF2": 3.165, "optB86b-vdW": 3.175, "LDA": 3.046}, "upward_force_left_on_the_upper_layer_eV_per_A_per_cell": {"HSE06-D3(BJ)": -0.154}, "shear_mode_of_rigid_layers_per_cm": {"r²SCAN+rVV10": 17.1, "optB86b-vdW": 18.0, "LDA": 20.7}, "breathing_mode_of_rigid_layers_per_cm": {"r²SCAN+rVV10": 29.9, "rev-vdW-DF2": 31.0, "optB86b-vdW": 30.6, "LDA": 32.5}, "gap_eV": {"r²SCAN+rVV10": 1.362, "rev-vdW-DF2": 1.168, "rev-vdW-DF2 with spin–orbit coupling": 1.158, "optB86b-vdW": 1.192, "LDA": 1.094, "HSE06": 1.784}, "valence_and_conduction_edges_against_the_vacuum_above_eV": {"r²SCAN+rVV10": [-5.382, -4.02], "rev-vdW-DF2": [-5.366, -4.198], "rev-vdW-DF2 with spin–orbit coupling": [-5.351, -4.193], "optB86b-vdW": [-5.331, -4.139], "LDA": [-5.325, -4.231], "HSE06": [-5.589, -3.805]}, "their_places": {"r²SCAN+rVV10": ["Γ, with 50% and 50% on the layers from the bottom", "0.53 of the way from Γ to K, with 50% and 50% on the layers from the bottom"], "rev-vdW-DF2 with spin–orbit coupling": ["Γ, with 50% and 50% on the layers from the bottom", "0.53 of the way from Γ to K, with 50% and 50% on the layers from the bottom"], "HSE06": ["Γ, with 50% and 50% on the layers from the bottom", "K, with 50% and 50% on the layers from the bottom"]}}, "second hollow": {"sites": "AbA CbC", "energy_over_the_first_hollow_meV_per_cell": {"r²SCAN+rVV10": 20.1, "LDA": 34.48, "HSE06-D3(BJ)": 30.76, "RPA@PBEsol": 20.7}, "spacing_A": {"r²SCAN+rVV10": 3.35, "rev-vdW-DF2": 3.246, "optB86b-vdW": 3.261, "LDA": 3.178}, "upward_force_left_on_the_upper_layer_eV_per_A_per_cell": {"HSE06-D3(BJ)": -0.142}, "shear_mode_of_rigid_layers_per_cm": {"r²SCAN+rVV10": 12.0, "optB86b-vdW": 12.6, "LDA": 12.3}, "breathing_mode_of_rigid_layers_per_cm": {"r²SCAN+rVV10": 26.2, "rev-vdW-DF2": 27.1, "optB86b-vdW": 26.8, "LDA": 25.2}, "gap_eV": {"r²SCAN+rVV10": 1.41, "rev-vdW-DF2": 1.25, "rev-vdW-DF2 with spin–orbit coupling": 1.239, "optB86b-vdW": 1.276, "LDA": 1.241, "HSE06": 1.815}, "valence_and_conduction_edges_against_the_vacuum_above_eV": {"r²SCAN+rVV10": [-5.42, -4.01], "rev-vdW-DF2": [-5.401, -4.151], "rev-vdW-DF2 with spin–orbit coupling": [-5.386, -4.147], "optB86b-vdW": [-5.369, -4.093], "LDA": [-5.408, -4.167], "HSE06": [-5.631, -3.816]}, "their_places": {"r²SCAN+rVV10": ["Γ, with 50% and 50% on the layers from the bottom", "K, with 50% and 50% on the layers from the bottom"], "rev-vdW-DF2 with spin–orbit coupling": ["Γ, with 50% and 50% on the layers from the bottom", "0.56 of the way from Γ to K, with 50% and 50% on the layers from the bottom"], "HSE06": ["Γ, with 50% and 50% on the layers from the bottom", "K, with 50% and 50% on the layers from the bottom"]}}, "bridge": {"sites": "midway between the hollows", "energy_over_the_first_hollow_meV_per_cell": {"r²SCAN+rVV10": 22.59, "LDA": 32.53, "HSE06-D3(BJ)": 38.97, "RPA@PBEsol": 22.11}, "spacing_A": {"r²SCAN+rVV10": 3.392, "LDA": 3.224}, "upward_force_left_on_the_upper_layer_eV_per_A_per_cell": {"HSE06-D3(BJ)": -0.138}}, "eclipsed": {"sites": "AbA AcA", "energy_over_the_first_hollow_meV_per_cell": {"r²SCAN+rVV10": 73.02, "LDA": 76.65, "HSE06-D3(BJ)": 133.85}, "spacing_A": {"r²SCAN+rVV10": 3.848, "rev-vdW-DF2": 3.749, "optB86b-vdW": 3.757, "LDA": 3.748}, "upward_force_left_on_the_upper_layer_eV_per_A_per_cell": {"HSE06-D3(BJ)": -0.113}}}, "sliding_between_the_hollows": {"methods_agree_on_the_lower_hollow": "yes", "barrier_from_the_lower_hollow_meV_per_cell": {"r²SCAN+rVV10": 24.62, "LDA": 37.47}, "barrier_from_the_lower_hollow_meV_per_A2": {"r²SCAN+rVV10": 2.607, "LDA": 4.111}, "barrier_from_the_higher_hollow_meV_per_cell": {"r²SCAN+rVV10": 4.51, "LDA": 3.0}, "largest_shear_stress_out_of_the_lower_hollow_MPa": {"r²SCAN+rVV10": 552.0, "LDA": 825.0}}, "r²SCAN+rVV10_along_the_long_diagonal": {"shift_from_the_eclipsed_stacking_A": [0.0, 0.953, 1.907, 2.383, 2.86, 3.336, 3.813, 4.766], "energy_meV_per_cell": [73.02, 46.53, 0.0, 10.45, 22.59, 23.82, 20.1, 50.64], "spacing_A": [3.848, 3.594, 3.257, 3.317, 3.392, 3.384, 3.35, 3.617]}, "second_code": {"method": "rev-vdW-DF2 in Quantum ESPRESSO, with PseudoDojo's norm-conserving potentials at 90 Ry, on VASP's structures", "bridge's_energy_over_the_first_hollow_meV_per_cell": {"Quantum ESPRESSO": 21.64}, "first_hollow's_step_mV": {"VASP": 0.0, "Quantum ESPRESSO": 0.0}}, "r²SCAN+rVV10_structure_in_the_first_hollow": {"cell_A": [[2.8598, -1.6511, 0.0], [2.8598, 1.6511, 0.0], [0.0, 0.0, 24.0]], "fractional_positions": {"Se": "0.0000 0.0000 0.2937; 0.0000 0.0000 0.4321; 0.3333 0.3333 0.5679; 0.3333 0.3333 0.7063", "Mo": "0.3333 0.3333 0.3629; 0.0000 0.0000 0.6371"}}, "run_times": ["rev-vdW-DF2 single point in Quantum ESPRESSO, 3 runs (6 atoms): 264 to 353 s each on 16 vCPUs (AMD EPYC, Intel Xeon)."]}